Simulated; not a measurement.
{"formula": "Al", "space_group": "Fm-3m", "property": "the elastic constants, and the bulk, shear and Young's moduli", "method": {"name": "small strains, starting from the crystal as relaxed in vdW-DF2", "program": "VASP 6.6.1", "run_in": "vdW-DF2", "as_run": ["VASP strained the relaxed crystal, in vdW-DF2."], "in_general": "The cell is strained slightly along each independent direction, its atoms are relaxed, and the elastic constants are read from the stresses, in the ground state's own method and magnetic order. The moduli are Hill's means for a dense polycrystal at 0 K. They say how a perfect crystal gives at first, and nothing of when it yields or breaks. Our DFT code, VASP or ABINIT gives the forces and stresses, and our own scripts fit the constants to them. Outside our DFT code they also relax the atoms, and they correct VASP's stress for its cutoff."}, "notes": ["VASP strained the relaxed crystal, in vdW-DF2."], "structure": {"cell": {"a": 4.085}, "sites": [["Al", "4a", 0, 0, 0]], "relaxed_in": "vdW-DF2", "starting_structure": "a measured one from the Crystallography Open Database"}, "values": {"bulk_modulus_in_GPa": 60, "shear_modulus_in_GPa": 19, "Young's_modulus_in_GPa": 52}, "notes_on_the_results": {"notes": ["Elastic constants in GPa (atoms relaxed under strains of about 2%): C₁₁ = 84.2, C₁₂ = 47.3, C₄₄ = 20.0.", "A polycrystal, by Hill's mean: bulk modulus 59.6 GPa, shear modulus 19.4 GPa, Young's modulus 52.4 GPa, Poisson's ratio 0.35."]}, "run_times": {"this_calculation": ["The learned potential PET-OMat, finite-difference Hessian to precondition DFT's relaxation, 2 runs (1 atom): 1 s each on 4 vCPUs (AMD EPYC).", "VASP, vdW-DF2 relaxation in a fixed cell for the elastic constants, 2 runs (1 atom, 28×28×28 k-mesh, 1 step): 35 to 52 s each on 16 vCPUs.", "Together these used 23 vCPU-minutes."]}}